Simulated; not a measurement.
{"formula": "Sc5Ga3", "space_group": "P6_3/mcm", "property": "relaxed structure and ground state", "method": {"name": "LAK", "program": "VASP 6.6.1", "in_general": "The crystal is relaxed with density functional theory in VASP, a plane-wave PAW code, using LAK, a meta-GGA functional, with spin. DFT starts from a learned potential's guess (PET-MAD or PET-OMat) where that lies near the starting structure, and from the starting structure too where the guess goes far. A few collinear magnetic orders are tried wherever a moment survives, and the relaxation keeps the starting symmetry unless such an order lowers it. All this is at 0 K, for perfectly ordered crystals, without zero-point energy, spin–orbit coupling, a Hubbard U or long-range dispersion forces. VASP gives the energies, forces and stresses, and our own optimiser moves the atoms and the cell, with the stress corrected for the finite cutoff."}, "values": {"volume_Å3_per_atom": 21.54, "density_g_per_cm3": 4.18, "formation_energy_eV_per_atom": -0.54, "band_gap_eV": 0.0, "magnetic_order": "none"}, "structure": {"cell": {"a": 8.167, "c": 5.967}, "sites": [["Sc", "4d", "1/3", "2/3", 0], ["Sc", "6g", 0.2416, 0, 0.25], ["Ga", "6g", 0.6006, 0, 0.25]], "relaxed_in": "LAK", "starting_structure": "a calculated one from the Materials Project", "before_relaxation": {"space_group": "P6_3/mcm", "cell": {"a": 8.092, "c": 5.948}, "sites": [["Sc", "4d", "1/3", "2/3", 0], ["Sc", "6g", 0.2447, 0, 0.25], ["Ga", "6g", 0.603, 0, 0.25]]}}, "notes_on_the_results": {"notes": ["Relaxed Sc₅Ga₃: space group P6_3/mcm, 16 atoms in the primitive cell, 21.54 Å³ per atom, 4.18 g/cm³", "Neighbours: Sc1 has 6 Ga at 2.91 Å and 8 Sc (2 at 2.98 and 6 at 3.50 Å). Sc2 has 5 Ga (2 at 2.85, 1 at 2.93 and 2 at 3.25 Å) and 10 Sc (2 at 3.42, 4 at 3.50 and 4 at 3.58 Å). Ga has 9 Sc at 2.85 to 3.25 Å. The shortest Ga–Ga distance is 3.41 Å.", "Formation energy: −0.540 eV per atom, from hcp Sc (space group P6_3/mmc, ferromagnetic in LAK, unlike the real metal) and α-Ga (space group Cmce).", "Magnetism: no moments. No lower state came from starting with parallel or opposed spins. The first, coarse run had moments, which died in the relaxation.", "Band gap (LAK): none, so it is a metal. The density of states at the Fermi level, averaged over about 0.1 eV, is 1.06 per eV per atom."]}, "run_times": {"this_calculation": ["The learned potential PET-MAD, first guess at the structure, which DFT may not use (16 atoms): 12 s on 4 vCPUs (Intel Xeon).", "VASP, LAK single point, 4 runs (16 atoms, light settings): from 7.5 min (96 k-points) to 19 min (96 k-points, spin-polarised) on 4 vCPUs (AMD EPYC), summing to 59 min.", "VASP, LAK single point, 6 runs: from 5.0 min (16 atoms, 175 k-points) to 50 min (32 atoms, 48 k-points, spin-polarised, light settings) on 16 vCPUs (Intel Xeon), summing to 1.8 h.", "The learned potential PET-OMat, finite-difference Hessian to precondition DFT's relaxation, 2 runs (16 atoms): 9 to 19 s each on 4 vCPUs (AMD EPYC).", "VASP, LAK relaxation, 2 runs (16 atoms, 80 k-points, spin-polarised, 6 steps): 36 to 60 min each on 16 vCPUs (Intel Xeon).", "VASP, LAK single point with band energies (16 atoms, 175 k-points, bands at 64 k-points): 10 min on 16 vCPUs (AMD EPYC).", "Together these used 62 vCPU-hours."]}}